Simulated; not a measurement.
{"formula": "AgScW2O8", "space_group": "C2/c", "property": "large polarons", "method": {"name": "r²SCAN, by Fröhlich's model and Feynman's solution of it, from the band masses, the Born charges and the vibrations at Γ", "program": "dft", "known_error": "In our tests on six simple semiconductors and halides, the electrons' coupling lay within 20% of the value that follows from measurements in five (listed by Devreese, arXiv:cond-mat/0004497) and was half of it in CuCl (whose measured phonon we took from memory), and holes, edges of d or f bands and compounds of Pb, Bi or Po weren't tested."}, "notes": ["Spin–orbit coupling is left out. Where an edge is made of the levels of W, other than s levels, it can change that carrier's mass severalfold, and the other values change with the mass.", "Masses are in electron masses, at the polar phonons' energy from each band edge, and α is the Fröhlich coupling. The model leaves out short-range forces, which can trap a carrier whatever its α.", "Here k is in the reciprocal vectors of the cell that is given.", "The remaining notes are on the crystal's structure and ground state.", "r²SCAN puts Cu's and Ag's filled d levels too high, so such a compound's gap is typically 0.8 to 1.5 eV too narrow, and can close."], "caution": "Some of these results are doubtful; see the notes after them.", "values": {"electron_frohlich_coupling": 2.65, "electron_polaron_binding_meV": 199, "electron_polaron_mass_m_e": 4.1, "hole_frohlich_coupling": null, "hole_polaron_binding_meV": null, "hole_polaron_mass_m_e": null, "mean_longitudinal_polar_phonon_meV": 72}, "structure": {"cell": {"a": 9.889, "b": 11.851, "c": 5.044, "beta": 90.28}, "sites": [["Ag", "4e", 0, 0.1498, 0.25], ["Sc", "4e", 0, 0.6675, 0.25], ["W", "8f", 0.246, 0.4111, 0.2594], ["O", "8f", 0.1197, 0.3279, 0.0941], ["O", "8f", 0.135, 0.1932, 0.638], ["O", "8f", 0.138, 0.4387, 0.5722], ["O", "8f", 0.1575, 0.0398, 0.0387]], "relaxed_in": "r²SCAN", "starting_structure": "a guess, made by putting other elements into another crystal's structure, and relaxing or resizing it with learned potentials"}, "ground_state": {"method": "r²SCAN", "program": "dft", "energy_above_hull_meV_per_atom": 0, "magnetic_order": "none"}, "notes_on_the_results": {"notes": ["ε∞ is 5.18 and ε₀ is 16.4, and 1/ε∞ − 1/ε₀, as a mean over directions, is 0.132. The longitudinal polar modes that screen most lie between 39 and 112 meV.", "Electrons, at a point near k = (0.84, 0, 0.1): the conductivity mass is 2.3, and α uses ⟨√m⟩² = 2.0. Summed over the polar modes, α is 2.65, and with a mean phonon of 72 meV the length √(ħ/2mω) is 5.1 Å. The polaron is bound by 199 meV, and its mass is 4.1. So heavy a carrier, with so short a length, may really be a small polaron, which this model doesn't describe.", "Holes, at a point near k = (0.69, 0, −0.5): the conductivity mass is 5.8, and α uses ⟨√m⟩² = 5.3. Summed over the polar modes, α is 4.27, and with a mean phonon of 72 meV the length √(ħ/2mω) is 3.2 Å. The polaron is bound by 329 meV, and its mass is 17. By direction and band, the masses run from about 2.4 to 9.5 or more, so one mass stands for them only roughly. So heavy a carrier, with so short a length, may really be a small polaron, which this model doesn't describe. The band is no ellipsoid, and by a rough estimate its warping could change the polaron's mass by a tenth to a fifth. None of these numbers for the holes counts as a value, since in some directions their band turns back short of the energy at which its mass is fitted, so that the fitted masses jump from one direction to the next.", "Each band within 0.12 eV of an edge is calculated out to 0.4 Å⁻¹ from it, and interpolated smoothly between the calculated directions. The conductivity mass is from the carriers' mean squared speed in those bands, by Boltzmann's weights. Their kT is set to two fifths of the phonons' energy, so that a parabolic band's current would be carried at that energy.", "For the coupling and the range of masses, a band is taken as a parabola in each direction, which understates α and the polaron's mass where it flattens further out. Where it doesn't reach the phonons' energy, the parabola is fitted where it comes nearest to that, and is rough. In the coupling, a split-off band counts by its Boltzmann factor at 300 K, or is left out if it's over 0.04 eV away and flat in some direction. A polaron's mass is the conductivity mass times the factor that Feynman's whole solution gives for the ellipsoid that best fits its band."]}, "run_times": {"this_property": ["r²SCAN DFPT Γ-point phonons, permittivity and Born charges with their ground state (24 atoms, 54 k-points, further k-points of its own for the field's response): 90 s on 16 vCPUs (Intel Xeon).", "r²SCAN single point with band energies, 2 runs (24 atoms, 30 k-points, bands at 197 k-points): 13 to 18 s each on 16 vCPUs.", "r²SCAN single point with band energies, 2 runs (24 atoms, 30 k-points, bands at 1 k-point): 13 to 16 s each on 4 vCPUs (Intel Xeon).", "Together these used 34 vCPU-minutes."]}}